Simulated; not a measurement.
{"formula": "MnFeTe2", "space_group": "P-4m2", "property": "magnetic ground state among collinear orders", "method": {"name": "r²SCAN+rVV10", "program": "dft", "known_error": "On insulators without a U in our tests, it told rightly whether a magnet has a net moment or is an antiferromagnet in 124 of 135, missed measured ordered moments by 0.4 μB on average, and gave an order to 9 of 22 that really have none. Its competing phases and elements may have used any of our builds. Put on one zero, their energies agreed within 0.13 meV per atom in nine of ten, but about one magnetic run in fifty ended in another state."}, "notes": ["The moments are spins alone, and a site's is that within a sphere whose radius is about 0.4 of its atom's shortest bond.", "The values with spin–orbit coupling rest on a further run, with no atom moved and the spins started along c. All the others leave it out.", "r²SCAN's large moments can open a gap in a chalcogenide or pnictide of Fe, Co or Ni that is really a metal, as FeSe is, though a real gap may also be over twice as wide."], "caution": "Some of these results are doubtful; see the notes after them.", "structure": {"cell": {"a": 4.12, "c": 6.298}, "sites": [["Mn", "1a", 0, 0, 0], ["Fe", "1b", 0.5, 0.5, 0], ["Te", "2g", 0, 0.5, 0.2716]], "relaxed_in": "r²SCAN+rVV10", "starting_structure": "a calculated one from the Alexandria database"}, "values": {"magnetic_order": "antiferromagnetic", "kind_of_order_is_decided_in_this_method": false, "net_moment_μB_per_formula_unit": 0.0, "site_moments_μB": {"Mn": [3.98, -3.98], "Fe": [3.21, -3.21]}, "with_spin_orbit": {"sizes_of_spin_moments_μB": {"Mn": 3.98, "Fe": 3.21}}, "without_it_on_the_same_k_points": {"sizes_of_spin_moments_μB": {"Mn": 3.98, "Fe": 3.21}}, "list_of_orders": [{"order": "spins opposed in half of the Fe–Mn pairs at 2.87 Å, all of the Mn–Mn pairs at 6.28 Å and none of the Fe–Fe pairs at 6.28 Å", "energy_meV_per_magnetic_atom": -239}, {"order": "the ground state's order (spins opposed in half of the Fe–Mn pairs at 2.87 Å, all of the Mn–Mn pairs at 6.28 Å and all of the Fe–Fe pairs at 6.28 Å)", "energy_meV_per_magnetic_atom": -238}, {"order": "spins opposed in half of the Fe–Mn pairs at 2.87 Å, none of the Mn–Mn pairs at 6.28 Å and all of the Fe–Fe pairs at 6.28 Å", "energy_meV_per_magnetic_atom": -238}, {"order": "Fe opposed to Mn (spins opposed in all of the Fe–Mn pairs at 2.87 Å, none of the Mn–Mn pairs at 6.28 Å and none of the Fe–Fe pairs at 6.28 Å)", "energy_meV_per_magnetic_atom": -211}, {"order": "parallel spins", "energy_meV_per_magnetic_atom": 0}]}, "ground_state": {"method": "r²SCAN+rVV10", "program": "dft", "energy_above_hull_meV_per_atom": 71}, "notes_on_the_results": {"notes": ["By their coarse meshes of k-points, the list's energies can be several meV off.", "The magnetic order is undecided, since the states that were compared may fill their orbitals differently. The values are for the one that ends lowest. Spins are opposed in half of the Fe–Mn pairs at 2.91 Å and in all of the Fe–Fe pairs at 4.12 Å. The spins form alternating (111) layers, 2.6 Å apart.", "This is the lowest state found from 19 collinear starts. The list's distances and energies, per Mn or Fe atom, are from rougher runs with fewer k-points, on the structure relaxed from parallel spins. With the two compared states relaxed and with the full k-points, this state lies 256 meV per Mn or Fe atom below parallel spins. The order that is lowest in the list ends 7.7 meV per Mn or Fe atom above this one. The list leaves out further states, from −237 up. In the list, the states at −211 and 0 are metals.", "Parallel spins stay a metal, where this order has a gap. They may have missed a filling of the orbitals that would give them one too, so the difference between the two may not be a coupling of the spins.", "In its magnetic order, a distortion strains the crystal by up to 2.7%, which is averaged out in the structure that is given."]}}